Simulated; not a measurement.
{"material": "Nb(110) on Si-ended RuSi(111) (caesium chloride structure)", "family": "metal films on ceramics with which they would react", "design": {"metal": "Nb(110)", "substrate": "RuSi(111):Si"}, "interface": "Nb(110) on Si-ended RuSi(111) (caesium chloride structure)", "metal_structure": "bcc", "model": "A clean film on a clean face, at 0 K. It is strained to a common cell with at least six of its atoms to a layer, and never to a smaller one or a multiple of that, even where the two lattices match, so it usually meets the face at many different sites. The work of adhesion is the work to part them, or twice the metal's surface energy if that is less. The contact angle follows from it by the Young–Dupré equation.", "method": "r²SCAN+rVV10 with PAW at 450 eV, in the DFT code. The learned potential PET-MAD searched for the face's reconstruction and the film's placing, and DFT relaxed the lowest that it found, with the ceramic's lower half held and the film's outer layers rigid. There is no dipole correction. Each material's crystal and surface energy, and an insulator's band edges, were calculated once beforehand, and aren't among this design's timed runs.", "check_against_measurements": {"summary": "This method failed its check. On 45 pairs that would react, changes in the work of adhesion were 1.3 J/m² from those of liquid drops, mostly read at second hand, where 0.45 was allowed and predicting none gives 0.94. Under half of the large changes had the right sign. The drops' works were divided by 0.78, for temperature. A real drop lies on the products of its reaction, while this film lies on the unreacted crystal. The angle was not scored, and the height and any barrier are unchecked.", "properties": {}}, "warnings": ["This face's ending names its highest atoms, or an ionic crystal's highest cation, which needn't make up its whole outer plane."], "work_of_adhesion_J_per_m2": 3.94, "work_to_part_J_per_m2": 3.94, "work_to_part_before_sides_relax_J_per_m2": 4.59, "work_to_part_by_PET_MAD_J_per_m2": 3.44, "given_back_as_sides_relax_J_per_m2": {"film": 0.36, "ceramic": 0.29}, "contact_angle_degrees": 54, "metal_surface_energy_J_per_m2": 2.48, "ceramic_surface_energy_mean_of_both_faces_J_per_m2": 2.55, "first_layer_above_highest_ceramic_atom_angstrom": 1.82, "first_layer_to_nearest_ceramic_atom": {"Nb–Ru": {"least_angstrom": 2.72, "mean_angstrom": 3.06, "film_atoms": 15, "film_atoms_near_the_least": 6, "near_means_within_angstrom": 0.35}, "Nb–Si": {"least_angstrom": 2.39, "mean_angstrom": 2.56, "film_atoms": 15, "film_atoms_near_the_least": 15, "near_means_within_angstrom": 0.35}}, "in_the_top_angstrom_of_a_cell_of_the_bare_face": "1 Si and 1 Ru", "area_angstrom2": 117.2, "film_principal_strains": [0.019, -0.0016], "angle_as_laid_between_film_shortest_in_plane_bond_and_face_shortest_repeat_degrees": 4.7, "k_mesh": [3, 3, 1], "crystals": ["RuSi is indexed in Pm-3m, with a = 2.908 Å, as DFT relaxed it. It started from the Materials Project's entry mp-381, which PET-MAD relaxed first."], "structure_relaxed_by_PET_MAD": {"cell_angstrom": [[8.225, 7.123, 0.0], [-8.225, 7.123, 0.0], [0.0, 0.0, 27.264]], "elements": ["Ru", "Ru", "Ru", "Ru", "Ru", "Ru", "Ru", "Ru", "Si", "Si", "Si", "Si", "Si", "Si", "Si", "Si", "Ru", "Ru", "Ru", "Ru", "Ru", "Ru", "Ru", "Ru", "Si", "Si", "Si", "Si", "Si", "Si", "Si", "Si", "Ru", "Ru", "Ru", "Ru", "Ru", "Ru", "Ru", "Ru", "Si", "Si", "Si", "Si", "Si", "Si", "Si", "Si", "Ru", "Ru", "Ru", "Ru", "Ru", "Ru", "Ru", "Ru", "Si", "Si", "Si", "Si", "Si", "Si", "Si", "Si", "Ru", "Ru", "Ru", "Ru", "Ru", "Ru", "Ru", "Ru", "Si", "Si", "Si", "Si", "Si", "Si", "Si", "Si", "Nb", "Nb", "Nb", "Nb", "Nb", "Nb", "Nb", "Nb", "Nb", "Nb", "Nb", "Nb", "Nb", "Nb", "Nb", "Nb", "Nb", "Nb", "Nb", "Nb", "Nb", "Nb", "Nb", "Nb", "Nb", "Nb", "Nb", "Nb", "Nb", "Nb", "Nb", "Nb", "Nb", "Nb", "Nb", "Nb", "Nb", "Nb", "Nb", "Nb", "Nb", "Nb", "Nb", "Nb", "Nb", "Nb", "Nb", "Nb", "Nb", "Nb", "Nb", "Nb", "Nb", "Nb", "Nb", "Nb", "Nb", "Nb", "Nb", "Nb"], "positions_angstrom": [[-0.0, 9.498, 5.5], [-6.169, 5.936, 5.5], [2.056, 5.936, 5.5], [4.113, 9.498, 5.5], [-2.056, 5.936, 5.5], [-4.113, 9.498, 5.5], [6.169, 5.936, 5.5], [-0.0, 2.374, 5.5], [-4.113, 7.123, 6.13], [-2.056, 10.685, 6.13], [-2.056, 3.562, 6.13], [-0.0, 7.123, 6.13], [2.056, 10.685, 6.13], [8.225, 7.123, 6.13], [2.056, 3.562, 6.13], [4.113, 7.123, 6.13], [-2.056, 8.311, 7.111], [-0.0, 11.872, 7.111], [-0.0, 4.749, 7.111], [2.056, 8.311, 7.111], [-4.113, 4.749, 7.111], [-6.169, 8.311, 7.111], [4.113, 4.749, 7.111], [6.169, 8.311, 7.111], [-0.0, 9.498, 7.823], [-6.169, 5.936, 7.823], [2.056, 5.936, 7.823], [4.113, 9.498, 7.823], [-2.056, 5.936, 7.823], [-4.113, 9.498, 7.823], [6.169, 5.936, 7.823], [0.0, 2.374, 7.823], [-4.113, 7.123, 8.686], [-2.056, 10.685, 8.686], [-2.056, 3.562, 8.686], [-0.0, 7.123, 8.686], [2.056, 10.685, 8.686], [0.0, 0.0, 8.686], [2.056, 3.562, 8.686], [4.113, 7.123, 8.686], [-2.069, 8.307, 9.484], [-0.001, 11.851, 9.5], [0.004, 4.766, 9.482], [2.056, 8.31, 9.54], [-4.113, 4.729, 9.5], [-6.17, 8.318, 9.47], [4.109, 4.766, 9.485], [6.182, 8.308, 9.481], [0.003, 9.47, 10.422], [-6.171, 5.901, 10.309], [2.06, 5.968, 10.39], [4.11, 9.476, 10.415], [-2.11, 5.909, 10.313], [-4.139, 9.545, 10.334], [6.217, 5.908, 10.31], [0.026, 2.42, 10.329], [-4.178, 7.069, 11.214], [-2.085, 10.689, 11.163], [-2.03, 3.569, 11.164], [0.003, 7.178, 11.358], [2.055, 10.612, 11.23], [0.06, -0.052, 11.21], [2.057, 3.616, 11.174], [4.116, 7.175, 11.352], [-2.224, 8.26, 11.955], [0.063, 11.826, 12.092], [-0.061, 4.813, 11.984], [2.067, 8.287, 12.21], [-4.185, 4.704, 12.098], [-6.174, 8.318, 11.946], [4.177, 4.814, 11.998], [6.328, 8.268, 11.948], [-0.523, 9.569, 12.874], [-6.174, 6.058, 12.662], [2.052, 5.85, 12.841], [4.61, 9.56, 12.859], [-2.198, 5.961, 12.688], [-4.305, 9.591, 12.822], [6.316, 5.977, 12.681], [0.184, 2.473, 12.819], [2.045, 11.923, 14.811], [0.613, 9.533, 15.006], [-0.994, 7.129, 14.591], [5.308, 11.793, 14.777], [0.236, 14.223, 14.329], [-1.219, 11.793, 14.765], [-2.675, 9.435, 14.768], [3.855, 14.222, 14.332], [-1.458, 16.555, 14.761], [-3.151, 14.25, 14.569], [-4.598, 11.737, 14.683], [-6.18, 9.389, 14.755], [3.487, 9.534, 15.001], [-6.178, 14.196, 15.086], [-7.765, 11.742, 14.676], [3.719, 11.95, 17.099], [2.054, 9.514, 17.255], [0.37, 7.048, 17.154], [-1.237, 4.708, 17.061], [2.052, 14.254, 16.942], [0.387, 11.954, 17.101], [-1.224, 9.472, 17.121], [-2.85, 7.101, 16.968], [0.372, 16.531, 17.049], [-1.271, 14.224, 16.962], [-2.884, 11.834, 17.061], [-4.497, 9.408, 17.052], [-2.896, 16.591, 17.12], [-4.49, 14.17, 17.151], [-6.174, 11.757, 17.092], [2.056, 11.847, 19.433], [0.411, 9.473, 19.433], [-1.234, 7.098, 19.433], [5.346, 11.847, 19.433], [0.411, 14.222, 19.433], [-1.234, 11.847, 19.433], [-2.88, 9.473, 19.433], [3.701, 14.222, 19.433], [-1.234, 16.596, 19.433], [-2.88, 14.222, 19.433], [-4.525, 11.847, 19.433], [-6.17, 9.473, 19.433], [3.701, 9.473, 19.433], [-6.17, 14.222, 19.433], [-7.815, 11.847, 19.433], [3.701, 11.847, 21.764], [2.056, 9.473, 21.764], [0.411, 7.098, 21.764], [-1.234, 4.724, 21.764], [2.056, 14.222, 21.764], [0.411, 11.847, 21.764], [-1.234, 9.473, 21.764], [-2.88, 7.098, 21.764], [0.411, 16.596, 21.764], [-1.234, 14.222, 21.764], [-2.88, 11.847, 21.764], [-4.525, 9.473, 21.764], [-2.88, 16.596, 21.764], [-4.525, 14.222, 21.764], [-6.17, 11.847, 21.764]]}, "structure_relaxed_by_DFT": {"cell_angstrom": [[8.225, 7.123, 0.0], [-8.225, 7.123, 0.0], [0.0, 0.0, 27.264]], "elements": ["Ru", "Ru", "Ru", "Ru", "Ru", "Ru", "Ru", "Ru", "Si", "Si", "Si", "Si", "Si", "Si", "Si", "Si", "Ru", "Ru", "Ru", "Ru", "Ru", "Ru", "Ru", "Ru", "Si", "Si", "Si", "Si", "Si", "Si", "Si", "Si", "Ru", "Ru", "Ru", "Ru", "Ru", "Ru", "Ru", "Ru", "Si", "Si", "Si", "Si", "Si", "Si", "Si", "Si", "Ru", "Ru", "Ru", "Ru", "Ru", "Ru", "Ru", "Ru", "Si", "Si", "Si", "Si", "Si", "Si", "Si", "Si", "Ru", "Ru", "Ru", "Ru", "Ru", "Ru", "Ru", "Ru", "Si", "Si", "Si", "Si", "Si", "Si", "Si", "Si", "Nb", "Nb", "Nb", "Nb", "Nb", "Nb", "Nb", "Nb", "Nb", "Nb", "Nb", "Nb", "Nb", "Nb", "Nb", "Nb", "Nb", "Nb", "Nb", "Nb", "Nb", "Nb", "Nb", "Nb", "Nb", "Nb", "Nb", "Nb", "Nb", "Nb", "Nb", "Nb", "Nb", "Nb", "Nb", "Nb", "Nb", "Nb", "Nb", "Nb", "Nb", "Nb", "Nb", "Nb", "Nb", "Nb", "Nb", "Nb", "Nb", "Nb", "Nb", "Nb", "Nb", "Nb", "Nb", "Nb", "Nb", "Nb", "Nb", "Nb"], "positions_angstrom": [[-0.0, 9.498, 5.5], [-6.169, 5.936, 5.5], [2.056, 5.936, 5.5], [4.113, 9.498, 5.5], [-2.056, 5.936, 5.5], [-4.113, 9.498, 5.5], [6.169, 5.936, 5.5], [-0.0, 2.374, 5.5], [-4.113, 7.123, 6.13], [-2.056, 10.685, 6.13], [-2.056, 3.562, 6.13], [-0.0, 7.123, 6.13], [2.056, 10.685, 6.13], [8.225, 7.123, 6.13], [2.056, 3.562, 6.13], [4.113, 7.123, 6.13], [-2.056, 8.311, 7.111], [-0.0, 11.872, 7.111], [-0.0, 4.749, 7.111], [2.056, 8.311, 7.111], [-4.113, 4.749, 7.111], [-6.169, 8.311, 7.111], [4.113, 4.749, 7.111], [6.169, 8.311, 7.111], [0.0, 9.498, 7.823], [-6.169, 5.936, 7.823], [2.056, 5.936, 7.823], [4.113, 9.498, 7.823], [-2.056, 5.936, 7.823], [-4.113, 9.498, 7.823], [6.169, 5.936, 7.823], [0.0, 2.374, 7.823], [-4.113, 7.123, 8.686], [-2.056, 10.685, 8.686], [-2.056, 3.562, 8.686], [0.0, 7.123, 8.686], [2.056, 10.685, 8.686], [0.0, 0.0, 8.686], [2.056, 3.562, 8.686], [4.113, 7.123, 8.686], [-2.063, 8.306, 9.472], [0.008, 11.848, 9.49], [0.004, 4.769, 9.467], [2.057, 8.317, 9.518], [-4.12, 4.725, 9.489], [-6.17, 8.317, 9.457], [4.108, 4.768, 9.47], [6.177, 8.309, 9.47], [0.01, 9.477, 10.42], [-6.169, 5.895, 10.332], [2.061, 5.984, 10.379], [4.106, 9.481, 10.414], [-2.127, 5.899, 10.329], [-4.134, 9.537, 10.34], [6.237, 5.9, 10.327], [0.021, 2.412, 10.338], [-4.174, 7.08, 11.193], [-2.089, 10.694, 11.136], [-2.027, 3.572, 11.142], [0.018, 7.189, 11.326], [2.057, 10.613, 11.268], [0.061, -0.043, 11.191], [2.057, 3.607, 11.178], [4.104, 7.184, 11.317], [-2.211, 8.251, 11.945], [0.078, 11.843, 12.122], [-0.06, 4.801, 11.958], [2.073, 8.29, 12.209], [-4.19, 4.718, 12.124], [-6.171, 8.318, 11.936], [4.179, 4.8, 11.972], [6.323, 8.256, 11.942], [-0.624, 9.64, 12.856], [-6.171, 6.063, 12.681], [2.055, 5.834, 12.757], [4.702, 9.617, 12.844], [-2.178, 5.976, 12.69], [-4.297, 9.561, 12.79], [6.298, 5.984, 12.686], [0.174, 2.44, 12.788], [2.048, 11.872, 14.81], [0.601, 9.572, 14.91], [-1.011, 7.204, 14.596], [5.321, 11.846, 14.752], [0.231, 14.275, 14.28], [-1.227, 11.848, 14.75], [-2.698, 9.539, 14.737], [3.87, 14.273, 14.283], [-1.434, 16.658, 14.734], [-3.127, 14.321, 14.579], [-4.578, 11.831, 14.639], [-6.179, 9.491, 14.707], [3.499, 9.573, 14.912], [-6.183, 14.295, 14.884], [-7.788, 11.833, 14.63], [3.721, 11.948, 17.036], [2.046, 9.533, 17.134], [0.379, 7.111, 17.073], [-1.226, 4.765, 17.01], [2.047, 14.305, 16.905], [0.374, 11.948, 17.036], [-1.251, 9.515, 17.036], [-2.866, 7.159, 16.922], [0.394, 16.622, 16.971], [-1.266, 14.283, 16.919], [-2.906, 11.892, 17.01], [-4.526, 9.499, 16.973], [-2.88, 16.638, 17.035], [-4.512, 14.234, 17.069], [-6.18, 11.832, 16.994], [2.047, 11.888, 19.294], [0.402, 9.513, 19.294], [-1.243, 7.139, 19.294], [5.337, 11.888, 19.294], [0.402, 14.262, 19.294], [-1.243, 11.888, 19.294], [-2.888, 9.513, 19.294], [3.692, 14.262, 19.294], [-1.243, 16.637, 19.294], [-2.888, 14.262, 19.294], [-4.533, 11.888, 19.294], [-6.178, 9.513, 19.294], [3.692, 9.513, 19.294], [-6.178, 14.262, 19.294], [-7.824, 11.888, 19.294], [3.692, 11.888, 21.624], [2.047, 9.514, 21.624], [0.402, 7.139, 21.624], [-1.243, 4.764, 21.624], [2.047, 14.262, 21.624], [0.402, 11.888, 21.624], [-1.243, 9.514, 21.624], [-2.888, 7.139, 21.624], [0.402, 16.637, 21.624], [-1.243, 14.262, 21.624], [-2.888, 11.888, 21.624], [-4.533, 9.514, 21.624], [-2.888, 16.637, 21.624], [-4.533, 14.262, 21.624], [-6.178, 11.888, 21.624]]}, "notes_on_the_results": {"warnings": ["By PET-MAD's energies of known phases, these two would react, by 0.24 eV an atom. This is their contact before any new phase has grown."]}, "run_times": ["search of a film's placings with PET-MAD (140 atoms): 127 s on 16 vCPUs (AMD EPYC).", "r²SCAN+rVV10 relaxation of a slab, 5 runs (60 to 140 atoms): 72 to 887 s each on 16 vCPUs (Intel Xeon)."]}